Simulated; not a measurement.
{"series": "Wet etching by H₃PO₄, with 2 further water molecules: SiF₃ bound to SiH₃ through a bridge", "what_changes": "the bridge", "about": "These values are gathered from the members' own records, and the series may have further members that aren't given here. A pair of members is compared in the methods that have both. The methods disagree on it if two put it in opposite orders, each by more than any stated margin, and it's otherwise too close to tell if one is within that margin. Signs are counted likewise. A percentage is null where the mean size is within the margin. Agreement between methods doesn't show that they're right.", "quantities": [{"quantity": "the free-energy barrier at 25 °C, in kJ/mol, as the largest rise from the separate reactants, their complex or an intermediate", "methods_and_checks": ["Each cluster is a free molecule, whose name gives the bond that breaks after a dash, or as atoms 1 and 2 of its SMILES, and one step's rate isn't a film's etch rate. The functionals' values are def2-TZVPD single points by PySCF 2.15.1, in SMD water unless another continuum is named, on B3LYP-D4's structures, which a learned potential proposed, and with B3LYP-D4's vibrations. Any CCSD(T) is Psi4 1.11's DLPNO, with MP2's correction to the basis limit and ωB97M-V's solvation. The separate reactants are the cluster alone, and the etchant with its waters, each at 1 mol/L but for water, which is pure. Every method's barrier is along the path whose top is the lowest found by ωB97M-V, though it may start from a minimum beside that path, and every method's highest free energy is on that same path, which needn't be the lowest by the other methods. These calculations missed their check against measurements. ωB97M-V's barriers are 13 kJ/mol (17%) off on average for molecules in water, and order 49 of 53 clearly different pairs rightly, but its differences are about as far off as the measured ones are large. Against films' etch rates it's 27 kJ/mol (30%) off for Si, Ge and their compounds, and 44 (54%) too low for metals' oxides. It orders only 24 of 35 clear pairs of films rightly, and wrongly makes nitride faster than silica in dilute HF, and Ge slower than Si in H₂O₂."], "members": [{"member": "SiF₃–OSiH₃", "note": "Associative.", "ωB97M-V": 53.4, "PBE0-D3(BJ)": 57.2, "r²SCAN-D4": 49.2, "LC-ωPBE-D3(BJ)": 54.1, "ωB97M-V in C-PCM": 66.9}, {"member": "SiF₃–NHSiH₃", "note": "Associative. Its record lists a doubt.", "ωB97M-V": 47.3, "PBE0-D3(BJ)": 41.6, "r²SCAN-D4": 42.5, "LC-ωPBE-D3(BJ)": 53.1, "ωB97M-V in C-PCM": 51.5}, {"member": "SiF₃–N(SiH₃)₂", "note": "Associative.", "ωB97M-V": 41.4, "ωB97M-V in C-PCM": 42.7}]}, {"quantity": "the path's highest free energy above the separate reactants at 25 °C, in kJ/mol", "methods_and_checks": ["Each cluster is a free molecule, whose name gives the bond that breaks after a dash, or as atoms 1 and 2 of its SMILES, and one step's rate isn't a film's etch rate. The functionals' values are def2-TZVPD single points by PySCF 2.15.1, in SMD water unless another continuum is named, on B3LYP-D4's structures, which a learned potential proposed, and with B3LYP-D4's vibrations. Any CCSD(T) is Psi4 1.11's DLPNO, with MP2's correction to the basis limit and ωB97M-V's solvation. The separate reactants are the cluster alone, and the etchant with its waters, each at 1 mol/L but for water, which is pure. Every method's barrier is along the path whose top is the lowest found by ωB97M-V, though it may start from a minimum beside that path, and every method's highest free energy is on that same path, which needn't be the lowest by the other methods. These calculations missed their check against measurements. ωB97M-V's barriers are 13 kJ/mol (17%) off on average for molecules in water, and order 49 of 53 clearly different pairs rightly, but its differences are about as far off as the measured ones are large. Against films' etch rates it's 27 kJ/mol (30%) off for Si, Ge and their compounds, and 44 (54%) too low for metals' oxides. It orders only 24 of 35 clear pairs of films rightly, and wrongly makes nitride faster than silica in dilute HF, and Ge slower than Si in H₂O₂."], "members": [{"member": "SiF₃–OSiH₃", "ωB97M-V": 53.4, "PBE0-D3(BJ)": 57.2, "r²SCAN-D4": 49.2, "LC-ωPBE-D3(BJ)": 54.1, "ωB97M-V in C-PCM": 66.9}, {"member": "SiF₃–NHSiH₃", "ωB97M-V": 32.7, "PBE0-D3(BJ)": 33.1, "r²SCAN-D4": 29.4, "LC-ωPBE-D3(BJ)": 36.1, "ωB97M-V in C-PCM": 37.3}, {"member": "SiF₃–N(SiH₃)₂", "ωB97M-V": 41.4, "ωB97M-V in C-PCM": 42.7}]}, {"quantity": "the free energy of the whole reaction with the neutral reagent, between separate molecules with no explicit water at 25 °C, in kJ/mol", "methods_and_checks": ["Each cluster is a free molecule, whose name gives the bond that breaks after a dash, or as atoms 1 and 2 of its SMILES, and one step's rate isn't a film's etch rate. The functionals' values are def2-TZVPD single points by PySCF 2.15.1, in SMD water unless another continuum is named, on B3LYP-D4's structures, which a learned potential proposed, and with B3LYP-D4's vibrations. Any CCSD(T) is Psi4 1.11's DLPNO, with MP2's correction to the basis limit and ωB97M-V's solvation. The separate reactants are the cluster alone, and the etchant with its waters, each at 1 mol/L but for water, which is pure.", "Against eight measured equilibria, ωB97M-V's net reactions are 28 kJ/mol (109%) too favourable for the four in which HF replaces a borate's OH, and 6 (47%) off on average for the rest."], "members": [{"member": "SiF₃–OSiH₃", "ωB97M-V": 25.9, "PBE0-D3(BJ)": 25.7, "r²SCAN-D4": 24.9, "LC-ωPBE-D3(BJ)": 26.6, "CCSD(T)": 26.6, "ωB97M-V in C-PCM": 27.4}, {"member": "SiF₃–NHSiH₃", "ωB97M-V": -6.0, "PBE0-D3(BJ)": -4.5, "r²SCAN-D4": -9.4, "LC-ωPBE-D3(BJ)": -3.5, "CCSD(T)": -8.1, "ωB97M-V in C-PCM": -10.7}, {"member": "SiF₃–N(SiH₃)₂", "ωB97M-V": -13.8, "PBE0-D3(BJ)": -12.5, "r²SCAN-D4": -17.3, "LC-ωPBE-D3(BJ)": -10.6, "CCSD(T)": -16.5, "ωB97M-V in C-PCM": -17.0}], "agreement": {"margin": 4.0, "all methods": {"on_each_member's_sign": {"agree": 2, "disagree": 0, "too_close_to_tell": 1}, "on_each_pair's_order": {"agree": 3, "disagree": 0}}, "PBE0-D3(BJ) against ωB97M-V": {"on_each_member's_sign": {"agree": 3, "disagree": 0}, "on_each_pair's_order": {"agree": 3, "disagree": 0}, "mean_difference": 0.867, "mean_absolute_difference_as_percent_of_the_mean_size": 6.6, "mean_absolute_difference_in_changes_between_members_as_percent_of_their_mean_size": 4.3}, "r²SCAN-D4 against ωB97M-V": {"on_each_member's_sign": {"agree": 3, "disagree": 0}, "on_each_pair's_order": {"agree": 3, "disagree": 0}, "mean_difference": -2.63, "mean_absolute_difference_as_percent_of_the_mean_size": 17.3, "mean_absolute_difference_in_changes_between_members_as_percent_of_their_mean_size": 6.3}, "LC-ωPBE-D3(BJ) against ωB97M-V": {"on_each_member's_sign": {"agree": 2, "disagree": 0, "too_close_to_tell": 1}, "on_each_pair's_order": {"agree": 3, "disagree": 0}, "mean_difference": 2.13, "mean_absolute_difference_as_percent_of_the_mean_size": 14.0, "mean_absolute_difference_in_changes_between_members_as_percent_of_their_mean_size": 6.3}, "CCSD(T) against ωB97M-V": {"on_each_member's_sign": {"agree": 3, "disagree": 0}, "on_each_pair's_order": {"agree": 3, "disagree": 0}, "mean_difference": -1.37, "mean_absolute_difference_as_percent_of_the_mean_size": 12.0, "mean_absolute_difference_in_changes_between_members_as_percent_of_their_mean_size": 8.6}, "ωB97M-V in C-PCM against ωB97M-V": {"on_each_member's_sign": {"agree": 3, "disagree": 0}, "on_each_pair's_order": {"agree": 3, "disagree": 0}, "mean_difference": -2.13, "mean_absolute_difference_as_percent_of_the_mean_size": 20.6, "mean_absolute_difference_in_changes_between_members_as_percent_of_their_mean_size": 15.6}}}]}